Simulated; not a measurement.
{"formula": "MgHg3Te4", "space_group": "I-42m", "property": "phonon spectrum", "method": {"name": "harmonic phonons by finite displacements in r²SCAN+rVV10", "program": "The DFT code for the forces and phonopy 4.13 for the interpolation, with our own scripts for the force constants and sums", "known_error": "In our tests of r²SCAN on insulators without moments, the highest optical frequency at Γ, without any longitudinal shift, was typically 1.3% from the measured one (91 crystals) and the entropy at 298 K 1.2% (62), with nine in ten within about 6 and 4%, but one soft polar mode was 30% too low."}, "notes": ["The force constants are from frozen waves at 4 distinct wavevectors, on a superlattice that is at least 13 Å across.", "The LO–TO splitting is from Born charges and ε∞ found by perturbation theory with r²SCAN.", "The optical frequencies at Γ are without the shift of the longitudinal modes.", "The sums over the modes are given whether or not the crystal survives to each temperature, and leave out anharmonicity and thermal expansion.", "An instability between the calculated wavevectors could be missed, as could a weak one to a uniform strain.", "The Debye temperature is that of a Debye spectrum with the same mean frequency, and can lie far from the usual one, which rests on the sound waves.", "The dispersion's lines are in the reciprocal axes of the conventional cell, and run from Γ up to the wave that doubles the primitive cell. A point with * is interpolated, which is least sure for the lowest branches, and can make a real mode imaginary. At ζ = 0 the longitudinal modes have their shift for that direction.", "Wavevectors q are in the reciprocal axes of the conventional cell.", "The values leave out spin–orbit coupling.", "The remaining notes are on the crystal's structure and ground state.", "The ground state's two gaps alone don't show whether spin–orbit coupling has inverted the bands.", "With spin–orbit coupling a gap in r²SCAN+rVV10 is usually too narrow, unless the bands are inverted, so it needn't be nearer the real one than the gap without."], "caution": "The crystal's structure or ground state is in some doubt; see the notes after the results.", "values": {"has_imaginary_modes": false, "highest_frequency_cm-1": 259, "optical_frequencies_at_gamma_cm-1": [17, 17, 21, 36, 37, 37, 96, 96, 101, 120, 121, 121, 121, 126, 128, 133, 133, 142, 246, 246, 251], "highest_longitudinal_frequency_at_gamma_cm-1": 259, "frequencies_at_zone_boundary_cm-1": {"q = (0, 0, 1)": [11, 15, 15, 20, 20, 28, 35, 35, 59, 84, 105, 105, 121, 121, 127, 129, 129, 129, 132, 133, 133, 249, 249, 258], "q = (1/2, 1/2, 0)": [16, 17, 20, 20, 22, 31, 34, 40, 74, 91, 96, 97, 119, 119, 121, 124, 125, 129, 136, 137, 139, 247, 252, 254], "q = (1/2, 0, 1/2)": [20, 22, 24, 25, 27, 34, 40, 44, 64, 86, 97, 99, 120, 122, 122, 126, 126, 131, 132, 138, 140, 245, 250, 252]}, "dispersion_cm-1": {"(ζ, 0, 0)": {"ζ = 0": [0, 0, 0, 17, 17, 21, 36, 37, 39, 96, 101, 102, 120, 121, 121, 126, 128, 133, 133, 134, 142, 246, 251, 254], "ζ = 1/4*": [15, 18, 19, 20, 25, 31, 35, 41, 41, 96, 97, 101, 120, 122, 123, 125, 125, 130, 134, 137, 142, 247, 249, 253], "ζ = 1/2*": [18, 21, 24, 25, 27, 34, 39, 46, 62, 89, 92, 103, 121, 121, 124, 124, 128, 129, 133, 138, 140, 245, 250, 252], "ζ = 3/4*": [16, 18, 22, 24, 26, 33, 34, 43, 64, 85, 97, 105, 122, 122, 123, 126, 128, 131, 133, 134, 135, 249, 250, 253], "ζ = 1": [11, 15, 15, 20, 20, 28, 35, 35, 59, 84, 105, 105, 121, 121, 127, 129, 129, 129, 132, 133, 133, 249, 249, 258]}, "(ζ, ζ, 0)": {"ζ = 0": [0, 0, 0, 17, 17, 21, 36, 37, 39, 96, 101, 102, 120, 121, 121, 126, 128, 133, 133, 134, 142, 246, 251, 254], "ζ = 1/8*": [11, 14, 19, 20, 21, 24, 36, 36, 42, 96, 99, 101, 119, 122, 123, 124, 126, 132, 134, 136, 142, 247, 250, 254], "ζ = 1/4*": [17, 18, 20, 22, 25, 33, 35, 38, 54, 93, 96, 102, 119, 121, 122, 124, 127, 128, 135, 139, 140, 248, 249, 252], "ζ = 3/8*": [17, 19, 19, 21, 25, 31, 35, 41, 67, 90, 96, 99, 119, 121, 123, 123, 124, 130, 135, 137, 140, 248, 251, 252], "ζ = 1/2": [16, 17, 20, 20, 22, 31, 34, 40, 74, 91, 96, 97, 119, 119, 121, 124, 125, 129, 136, 137, 139, 247, 252, 254]}, "(0, 0, ζ)": {"ζ = 0": [0, 0, 0, 17, 17, 21, 37, 37, 38, 96, 96, 109, 120, 121, 121, 121, 128, 133, 133, 136, 142, 246, 246, 259], "ζ = 1/4*": [8, 8, 18, 18, 18, 20, 36, 36, 38, 97, 97, 105, 121, 121, 121, 122, 129, 133, 133, 136, 141, 247, 247, 259], "ζ = 1/2*": [15, 15, 17, 19, 19, 30, 34, 34, 40, 98, 101, 101, 121, 121, 123, 124, 131, 131, 131, 135, 139, 247, 247, 258], "ζ = 3/4*": [13, 16, 16, 20, 20, 29, 35, 35, 52, 89, 104, 104, 121, 121, 126, 126, 130, 130, 133, 133, 135, 248, 248, 258], "ζ = 1": [11, 15, 15, 20, 20, 28, 35, 35, 59, 84, 105, 105, 121, 121, 127, 129, 129, 129, 132, 133, 133, 249, 249, 258]}}, "density_of_states": {"bin_width_cm-1": 20, "percent_of_modes": [8, 24, 3, 3, 10, 5, 34, 1, 0, 0, 0, 0, 12]}, "mean_frequency_cm-1": 103, "mean_frequency_by_element_cm-1": {"Mg": 226, "Hg": 58, "Te": 105}, "debye_temperature_of_the_mean_frequency_K": 197, "widest_gap_cm-1": 103, "branch_groups": [{"branches": 9, "range_cm-1": [0, 75], "kinetic_energy_percent": {"Hg": 67, "Te": 31}}, {"branches": 3, "range_cm-1": [84, 109], "kinetic_energy_percent": {"Te": 54, "Hg": 41}}, {"branches": 9, "range_cm-1": [119, 142], "kinetic_energy_percent": {"Te": 80, "Hg": 19}}, {"branches": 3, "range_cm-1": [245, 259], "kinetic_energy_percent": {"Mg": 87, "Te": 13}}], "zero_point_energy_meV_per_atom": 19.1, "vibrational_free_energy_meV_per_atom": {"50 K": 16, "100 K": 6, "200 K": -30, "298 K": -76, "600 K": -264, "1000 K": -572}, "vibrational_entropy_J_per_K_mol_atoms": {"50 K": 13.7, "100 K": 25.6, "200 K": 40.8, "298 K": 50.3, "600 K": 67.5, "1000 K": 80.2}, "isochoric_heat_capacity_J_per_K_mol_atoms": {"50 K": 13.9, "100 K": 20.1, "200 K": 23.4, "298 K": 24.2, "600 K": 24.8, "1000 K": 24.9}, "isochoric_specific_heat_at_298_K_J_per_g_K": 0.171, "mean_on_site_force_constant_N_per_m": {"Mg": 79, "Hg": 62, "Te": 101}, "rms_displacement_along_one_axis_at_298_K_Å": {"Mg": 0.156, "Hg": 0.206, "Te": 0.152}, "rms_displacement_along_one_axis_at_0_K_Å": {"Mg": 0.065, "Hg": 0.05, "Te": 0.044}, "rms_displacement_by_axis_at_298_K_Å": {"Mg": {"c": 0.155, "perpendicular to c": 0.157}, "Hg": {"c": 0.207, "perpendicular to c": 0.206}, "Te": {"c": 0.15, "perpendicular to c": 0.153}}}, "structure": {"cell": {"a": 6.502, "c": 13.008}, "sites": [["Mg", "2a", 0, 0, 0], ["Hg", "2b", 0, 0, 0.5], ["Hg", "4d", 0, 0.5, 0.25], ["Te", "8i", 0.2471, 0.2471, 0.1236]], "relaxed_in": "r²SCAN+rVV10", "starting_structure": "a calculated one from the Alexandria database"}, "ground_state": {"method": "r²SCAN+rVV10", "program": "dft", "energy_above_hull_meV_per_atom": 13, "magnetic_order": "none"}, "notes_on_the_results": {"notes": ["The zone's boundary is listed only where a wave doubles the cell. The softest mode there has 78% of its kinetic energy on Hg and 22% on Te. Hg moves furthest.", "The remaining notes are on the crystal's structure and ground state.", "In r²SCAN+rVV10, a gap as narrow as this crystal's is often half the real one, or less."]}, "run_times": {"this_property": ["r²SCAN+rVV10 single point (8 atoms, 256 k-points): 33 s on 4 vCPUs (AMD EPYC).", "r²SCAN+rVV10 single point, 34 runs: from 14 s (8 atoms, 256 k-points) to 64 s (16 atoms, 128 k-points) on 16 vCPUs (AMD EPYC), summing to 23 min.", "r²SCAN DFPT permittivity and Born charges with their ground state (8 atoms, 147 k-points, further k-points of its own for the field's response): 70 s on 16 vCPUs (AMD EPYC).", "phonopy, phonon spectrum and thermal properties from given force constants (8 atoms): 2 s on 4 vCPUs (AMD EPYC).", "phonopy, phonon density of states from given force constants (8 atoms): 2 s on 4 vCPUs (AMD EPYC).", "phonopy, phonon dispersion from given force constants (8 atoms): 2 s on 4 vCPUs (AMD EPYC).", "Together these used 6.5 vCPU-hours."]}}